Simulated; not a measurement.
{"formula": "Sc2Te3", "space_group": "Fddd", "property": "point defect", "of": {"defect": "Hf on Sc's site", "site": ["Sc", "16g", 0.125, 0.125, 0.0428]}, "method": {"name": "r²SCAN+rVV10 supercell at one k-point, searched from several starting structures in PBEsol, corrected for its size, and set against HSE06's band edges, with the energies of the states that are stable or nearly so from a larger supercell of 120 atoms", "program": "VASP 6.6.1, with our DFT code for the band edges and the permittivity, and pydefect 0.10.1 for the correction", "known_error": "Twenty donors' levels were 0.15 eV from measured ones on average, but the seven deeper than 0.1 eV were 0.4 off and the worst 1.4; formation energies were 0.5 eV off for Schottky and Frenkel pairs, nearly all in halides, and a like calculation of neutral oxygen vacancies was 0.8 eV off; those tests had no larger supercell."}, "notes": ["Only the nearest neighbours are listed, so longer bonds may be left out. An element's sites are numbered in the order in which the structure lists them.", "The remaining notes are on the crystal's structure and ground state.", "With spin–orbit coupling a gap in r²SCAN+rVV10 is usually too narrow, so it needn't be nearer the real one than the gap without."], "caution": "Some of these results are doubtful; see the notes after them.", "structure": {"origin_choice": 2, "cell": {"a": 8.255, "b": 11.661, "c": 24.681}, "sites": [["Sc", "16g", 0.125, 0.125, 0.0428], ["Sc", "16g", 0.125, 0.125, 0.3746], ["Te", "16e", 0.378, 0.125, 0.125], ["Te", "32h", 0.1247, 0.3749, 0.5419]], "relaxed_in": "r²SCAN+rVV10", "starting_structure": "a measured one from the Crystallography Open Database"}, "values": {"host_band_gap_eV": 0.6, "stable_charges": [1, 0], "transition_levels": [{"charges": "+1/0", "above_valence_band_eV": 0.59, "below_conduction_band_eV": 0.01, "kind": "shallow donor"}], "formation_energy_with_fermi_level_at_valence_band_top_eV": {"+1": -0.37, "0": 0.21}, "formation_energy_with_fermi_level_in_mid_gap_eV": -0.07, "growth_for_these_energies": {"favours_the_defect": "most", "chemical_potentials_from_elements_at_0_K_eV": {"Hf": -0.43, "Sc": -1.72}, "in_equilibrium_with": ["solid Sc₃Te₄ (structure by analogy)", "solid HfTe₂ from the Materials Project"]}}, "ground_state": {"method": "r²SCAN+rVV10", "program": "our DFT code", "energy_above_hull_meV_per_atom": 0, "magnetic_order": "none"}, "notes_on_the_results": {"notes": ["Charges from +1 to −1 were calculated, in a supercell of 60 atoms whose images lie 11.7 Å apart. There, at one mean-value k-point, away from Γ, VASP relaxed 26 defect structures with PBEsol, and then, with r²SCAN+rVV10, the best at each charge that the defect held. A relaxation stops, often at its first step in the second functional, once it is predicted to gain under 4 meV more in the first or 8 meV in the second, and that gain is counted. One that runs out of steps may have up to 50 meV left. The size correction (after Kumagai and Oba) uses a static permittivity of 22 to 23 by axis, from our DFT code's perturbation theory with r²SCAN. That functional gives this crystal a direct gap of only 0.26 eV, so the permittivity is a rough one, from a coarse k-mesh that avoids the points of high symmetry. Each of two sites of Sc had its own search through the charges. The numbers here are for the site Sc1, on which the defect costs least in r²SCAN+rVV10, to within 0.05 eV, at a charge of +1.", "Aligned by the mean electrostatic potential, HSE06's valence-band top lies 0.14 eV below r²SCAN+rVV10's, and its conduction-band bottom 0.22 eV above r²SCAN+rVV10's, whose gap is 0.24 eV with the supercell's settings. Spin–orbit coupling is left out, and may narrow that gap by up to a few tenths of an eV. Unless it is said below, a deep level stays put while those edges move, so its depth changes by that edge's shift.", "With r²SCAN+rVV10, VASP also relaxed the states that are stable or nearly so in a larger supercell, of 120 atoms whose images lie 16.0 Å apart, and corrected them likewise. That changed their energies by 0.00 eV at +1. The results include those changes, while the structures and any other state's energy are the first cell's. Counting from the valence-band top, the first cell alone gave (+1/0) shallow, under 0.01 eV from the conduction-band bottom by a hydrogen-like model.", "The level (+1/0) is shallow: no deeper state of its electron was found by a search that began in PBEsol, and a hydrogen-like model with a calculated band mass of 0.36 free-electron masses binds it by under 0.01 eV.", "At a charge of +1, it has 6 Te at 2.89 Å, where Sc had 6 Te at 2.92 Å.", "Where Hf has a partly filled d or f shell, its levels are less sure, since r²SCAN misplaces such a shell. At a charge of −1 the extra electrons spread widely from each of the search's usual starting structures that settled in PBEsol, whose conduction band lies too low. So four distorted starting structures were relaxed again at a k-point where that band lies 0.18 eV higher. None gave a settled structure with those electrons localised in the gap. A DX centre isn't ruled out.", "The levels on the other site are only for information, and are from r²SCAN+rVV10's energies in the first supercell, counted from HSE06's valence-band top. On Sc2 it costs 0.08 eV more in mid-gap, and has (+1/0) shallow, under 0.01 eV from the conduction-band bottom by a hydrogen-like model.", "With the Fermi level less than 0.37 eV above the valence-band top its energy is below zero, so it would form until it had pushed the Fermi level back.", "Another form of this crystal is 1 meV per atom lower, so this one may be unstable to a distortion that this supercell can't hold.", "The remaining notes are on the crystal's structure and ground state.", "In r²SCAN+rVV10, a gap as narrow as this crystal's is often half the real one, or less."]}, "run_times": {"this_property": ["Our DFT code, r²SCAN single point (20 atoms, 25 k-points): 12 s on 4 vCPUs (AMD EPYC).", "Our DFT code, r²SCAN single point (20 atoms, 96 k-points): 12 s on 16 vCPUs (AMD EPYC).", "Our DFT code, r²SCAN single point with band energies, 2 runs (20 atoms, 48 k-points): 14 s (bands at 18 k-points) and 26 s (bands at 63 k-points) on 16 vCPUs (AMD EPYC).", "Our DFT code, HSE06 single point with band energies, 2 runs (20 atoms, 32 k-points): 2.6 min (bands at 4 k-points) and 3.7 min (bands at 1 k-point) on 32 vCPUs (AMD EPYC).", "Our DFT code, r²SCAN single point with band energies (20 atoms, 32 k-points, bands at 4 k-points): 3 s on one H100 GPU.", "Our DFT code, r²SCAN DFPT permittivity and Born charges with their ground state (20 atoms, 15 k-points): 76 s on one H100 GPU.", "Our DFT code, r²SCAN DFPT Γ-point phonons with their ground state (20 atoms, 15 k-points): 39 min on 16 vCPUs (AMD EPYC).", "pydefect, finite-size charge corrections, 25 runs: 2 to 3 s each on 4 vCPUs (AMD EPYC), summing to 52 s.", "Its runs, timed or not, include those on the perfect crystal, and any on an element, but not those behind its hull of competing phases."]}}